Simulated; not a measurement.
{"formula": "Sc3Hf5N8", "space_group": "R-3m", "property": "orbital make-up of the electronic states", "method": {"name": "r²SCAN, with Löwdin's projections of the states", "program": "our DFT code", "known_error": "In our tests on 61 crystals, our DFT code and VASP agreed within 0.05 eV on a centre and 1 point on a share nine times in ten, but another choice of orbitals often changes a share by 10 to 60% of itself, and typically moves a centre by 0.1 eV, or by 0.3 for an early metal's d and 0.7 for a metal's p."}, "notes": ["Our DFT code projects the states on free atoms' orbitals, made orthogonal by Löwdin's method, and our own script averages over energy, so counts and shares are approximate.", "A shell's centre is the mean energy of the middle 80% of its filled states, over all its element's atoms, and its marks are the means around their 10% and 90% points. Its count includes its share of the bonds, so a formally empty shell has one too.", "What a shell has below the lowest energy that is counted, as in the 2s bands of N, O and F, is left out, so its count can be short.", "Energies are from the Fermi level, and states are counted down to −12 eV. A shell may have gaps between its marks, so its centre is a mean and needn't be a level. Weight in a distant band can pull a mark far out, and the centre too.", "Densities of states are of both spins, and are converged to about 5%, except beside narrow peaks and in dips. Those at the Fermi level are averaged over about 0.1 eV, so beside a steep edge they take in its tail.", "The rest of the states lies in shells that aren't named, such as most elements' outer s, or in no orbital, as between the atoms. Most metals' empty p shells aren't projected on, so their neighbours' counts and shares take in part of that weight.", "The d shell of Sc is wide enough to take in part of the neighbours' states, so its weight in the filled states and at the Fermi level can be too high.", "These states are calculated without spin–orbit coupling, which would split Hf 5d."], "values": {"filled_shells": {"Sc 3d": {"electrons_per_atom": 1.6, "centre_eV": -4.19, "lower_mark_eV": -6.7, "upper_mark_eV": -0.6}, "Hf 5d": {"electrons_per_atom": 2.3, "centre_eV": -4.8, "lower_mark_eV": -7.2, "upper_mark_eV": -0.7}, "N 2p": {"electrons_per_atom": 4.2, "centre_eV": -5.31, "lower_mark_eV": -7.0, "upper_mark_eV": -3.8}}, "states_at_the_fermi_level_per_eV_per_atom": 0.23, "mean_states_per_eV_per_atom_in_ranges_from_the_fermi_level": {"−1.5 to 0 eV": 0.16, "−0.3 to 0 eV": 0.23, "0 to 0.3 eV": 0.23, "0 to 1.5 eV": 0.32}, "shares_at_the_fermi_level_percent": {"Hf 5d": 54, "Sc 3d": 25, "N 2p": 17, "the rest": 3}, "states_at_the_fermi_level_per_eV_per_atom_of_its_element": {"Sc 3d": 0.31, "Hf 5d": 0.41, "N 2p": 0.081}}, "structure": {"cell": {"a": 6.38, "c": 15.637}, "sites": [["Sc", "9d", 0.5, 0, 0.5], ["Hf", "3a", 0, 0, 0], ["Hf", "3b", 0, 0, 0.5], ["Hf", "9e", 0.5, 0, 0], ["N", "6c", 0, 0, 0.2516], ["N", "18h", 0.166, 0.834, 0.584]], "relaxed_in": "r²SCAN", "starting_structure": "a calculated one from the Alexandria database"}, "ground_state": {"method": "r²SCAN", "program": "our DFT code", "energy_above_hull_meV_per_atom": 1, "magnetic_order": "none"}, "notes_on_the_results": {"notes": ["Within 1.5 eV of the Fermi level the density of states, per eV and atom and averaged over about 0.1 eV, is highest (0.39) at +1.35 eV. Within 1.5 eV of the Fermi level it is lowest (0.096) at the lower end of that range."]}, "run_times": {"this_property": ["Our DFT code, r²SCAN single point with density of states (16 atoms, 7×7×7 k-mesh, 13×13×13 k-mesh for the density of states): 20 s on 16 vCPUs (AMD EPYC)."]}}